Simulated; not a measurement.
{"formula": "TbB4", "space_group": "P4/mbm", "property": "relaxed structure and ground state", "method": {"name": "optB88-vdW", "program": "VASP 6.6.1", "in_general": "The crystal is relaxed with density functional theory in VASP, a plane-wave PAW code, using optB88-vdW, a nonlocal van der Waals functional, with spin. DFT starts from a learned potential's guess (PET-MAD or PET-OMat) where that lies near the starting structure, and from the starting structure too where the guess goes far. A few collinear magnetic orders are tried wherever a moment survives, and the relaxation keeps the starting symmetry unless such an order lowers it. All this is at 0 K, for perfectly ordered crystals, without zero-point energy, spin–orbit coupling or a Hubbard U. VASP gives the energies, forces and stresses, and our own optimiser moves the atoms and the cell, with the stress corrected for the finite cutoff.", "caveats": ["Holding 4f in the core can leave false steps in formation energy against La and Lu, which keep it in the valence. We haven't measured them in optB88-vdW. A frozen 4f shell overstates the lanthanides' contraction. In our r²SCAN tests against measured cells, insulators' volumes were typically 2% too large with Pr or Nd and 1 to 2% too small with Dy to Tm, against 0.5% too large with Y, La or Lu.", "Our PAW files hold the 4f electrons of Tb in the core, as those of a trivalent ion, so its 4f moments and levels are left out unless a method treats that shell by name."]}, "notes": ["Tb is calculated as trivalent, with its 4f electrons held in the core, so their moment and levels are left out.", "Holding 4f in the core can leave false steps in formation energy against La and Lu, which keep it in the valence. We haven't measured them in optB88-vdW. A frozen 4f shell overstates the lanthanides' contraction. In our r²SCAN tests against measured cells, insulators' volumes were typically 2% too large with Pr or Nd and 1 to 2% too small with Dy to Tm, against 0.5% too large with Y, La or Lu."], "values": {"volume_Å3_per_atom": 10.2, "density_g_per_cm3": 6.58, "formation_energy_eV_per_atom": -0.626, "band_gap_eV": 0.0, "magnetic_order_without_4f_moments": "none"}, "structure": {"cell": {"a": 7.112, "c": 4.033}, "sites": [["Tb", "4g", 0.1817, 0.6817, 0], ["B", "4e", 0, 0, 0.203], ["B", "4h", 0.4128, 0.9128, 0.5], ["B", "8j", 0.0387, 0.1761, 0.5]], "relaxed_in": "optB88-vdW", "starting_structure": "a measured one from the Crystallography Open Database", "before_relaxation": {"space_group": "P4/mbm", "cell": {"a": 7.12, "c": 4.031}, "sites": [["Tb", "4g", 0.183, 0.683, 0], ["B", "4e", 0, 0, 0.207], ["B", "4h", 0.418, 0.918, 0.5], ["B", "8j", 0.044, 0.176, 0.5]]}}, "measured": ["Measured at an unlisted temperature: a = 7.120 Å and c = 4.031 Å (Elf et al., Solid State Communications, 1981; COD 1511519). The relaxed volume is 0.2% smaller. In the measured cell, the relaxed fractional coordinates put every atom within 0.06 Å of its measured place."], "notes_on_the_results": {"notes": ["Relaxed TbB₄: space group P4/mbm, 20 atoms in the primitive cell, 10.20 Å³ per atom, 6.58 g/cm³", "Neighbours: Tb has 18 B at 2.73 to 3.08 Å and 5 Tb (1 at 3.66 and 4 at 3.69 Å). B1 has 5 B (1 at 1.64 and 4 at 1.75 Å) and 4 Tb at 2.73 Å. B2 has 3 B (2 at 1.72 and 1 at 1.75 Å) and 6 Tb (4 at 2.86 and 2 at 3.08 Å). B3 has 5 B (1 at 1.72, 2 at 1.75 and 2 at 1.81 Å) and 4 Tb (2 at 2.75 and 2 at 2.83 Å).", "Formation energy: −0.626 eV per atom, from hcp Tb (space group P6_3/mmc) and α-rhombohedral B (space group R-3m).", "Magnetism: no moments survive from a start with parallel spins. Tb's 4f moment is left out, since its 4f electrons are held in the core.", "Band gap (optB88-vdW): none, so it is a metal. Its electrons could fill whole bands, but these overlap the next by at least 0.83 eV. The density of states at the Fermi level, averaged over about 0.1 eV, is 0.11 per eV per atom."]}, "run_times": {"this_calculation": ["VASP, optB88-vdW single point, 2 runs (20 atoms): 38 s (24 k-points, spin-polarised, light settings) and 52 s (216 k-points) on 32 vCPUs (AMD EPYC).", "The learned potential PET-OMat, finite-difference Hessian to precondition DFT's relaxation, 2 runs (20 atoms): 13 to 14 s each on 4 vCPUs (AMD EPYC).", "VASP, optB88-vdW relaxation, 2 runs (20 atoms, 3 steps): 1.9 min (216 k-points) and 1.9 min (90 k-points) on 32 vCPUs.", "VASP, optB88-vdW single point with band energies (20 atoms, 216 k-points, bands at 69 k-points): 68 s on 32 vCPUs (AMD EPYC).", "Together these used 3.5 vCPU-hours."]}}